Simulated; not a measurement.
{"material": "amorphous Er₀.₆Si₀.₄O₁.₇ on Si", "family": "amorphous insulators on silicon, germanium and other cubic channels", "design": {"channel": "Si", "host": "Er", "guest": "Si", "share": 0.4, "nitrogen": 0}, "what": "one periodic stack of amorphous Er₀.₆Si₀.₄O₁.₇ and Si(001), with two interfaces", "formula": "Er26O89Si105", "method": "A stack is periodic, with two abrupt interfaces on Si(001), and has no native oxide, interlayer, hydrogen or fixed charge. The insulator has just enough extra anions to take the electrons of the faces' cut bonds. The insulator was melted and quenched between the faces by the learned potential PET-MAD, with every mass set to 25 u, under restraints that keep the channel whole, its back bonds free of anions, the anions apart and the film unpolarised. Then r²SCAN relaxed it for up to about eight steps at one k-point, with the channel's inner planes held, and lined up the two sides by the potentials at their atoms. The insulator's edges are medians over 6 cells of the glass alone, which PET-MAD quenched and r²SCAN relaxed. They are from PBE0 with 1/ε∞ of exact exchange, in one snapshot of PET-MAD's zero-point and 300 K vibrations. The channel's edges are HSE06's at r²SCAN's lattice, with the valence edge raised as spin–orbit coupling raises r²SCAN's. The code is our DFT code, but for the channel's lattice and spin–orbit shift and the glass's ε∞, which are VASP's.", "check_against_measurements": {"summary": "This method failed its check, against internal photoemission from one group on 12 channels and photoemission from seven groups on silicon. Between channels, a change in the insulator's conduction edge over the channel's valence edge was 0.68 eV off (root mean square), where 0.5 was allowed and predicting no change gives 0.70. A change of insulator was 0.69 eV off for electrons, against 0.64, and 0.87 for holes, against 0.92. Without silica, both were about twice as far off as predicting no change. Against internal photoemission, the conduction edges of insulators other than silica lay 0.5 eV too low on silicon, on average, and 0.5 eV too high on germanium. Barriers for holes were 0.7 eV too high on average, and Al₂O₃'s and HfO₂'s on silicon 0.9 to 2.3 eV too high. Nine of the alloy channels weren't compared, SiGe among them. The channel's gap, which the barrier for electrons subtracts, is unchecked, as are the density, the permittivity and the bonds.", "properties": {}}, "known_limit": "Where our DFT code holds a lanthanide's 4f shell in the core, it uses pslibrary's PAW files with an added f projector. That projector was set by agreement with VASP, so a repeat in VASP isn't wholly independent.", "caveats": ["The potential feels no long-range field, and it sets where the ions near the interface end up, and so the interface's dipole. Melting eight pairs again in r²SCAN moved their mean barriers by up to 0.7 eV, and the standard errors leave that out.", "A stack has a gap if r²SCAN gives it over 0.3 eV at its one k-point. The others are averaged in, and the mean is unsound if they are the majority.", "The learned potential treated Er as Y. DFT has Er with its 4f shell in the core, so the edges leave out any 4f levels.", "By our own rule, a cell is partly crystallised if its cations' strongest Bragg peak is over half a perfect crystal's. Glassy ones have 0.15 to 0.4 of it, and some lie between.", "The hybrid's gaps of these glasses can miss those of real films by about 2 eV either way. Silica's is 9.9 eV against a measured 8.9 (Afanas'ev and Stesmans, 2000)."], "this_stack": {"electron_barrier_ev": 2.596, "hole_barrier_ev": 3.137, "r2scan_gap_at_one_k_point_ev": 1.298}, "mean_of_all_stacks": {"electron_barrier_ev": 2.147, "hole_barrier_ev": 3.586, "percent_with_a_gap": 100.0}, "partly_crystallised": false, "strongest_bragg_peak_of_the_cations": 0.189, "mean_atom_of_the_channel_faces": {"bonds_to_insulator_anions": 2.0, "bonds_to_insulator_cations": 0.0, "bonds_along_the_face": 0.0, "share_with_under_four_bonds": 0.0}, "largest_force_left_ev_angstrom": 0.066, "quench_ps": 14.1, "structure_from_learned_potential": {"lattice_angstrom": [[10.88, 0.0, 0.0], [0.0, 10.88, 0.0], [0.0, 0.0, 31.195]], "sites_fractional": [["Si", 0.9857, 0.9827, 0.4325], ["Si", 0.2779, 0.2684, 0.4344], ["Si", 0.9761, 0.4674, 0.442], ["Si", 0.263, 0.7779, 0.4348], ["Si", 0.4735, 0.9747, 0.4345], ["Si", 0.7543, 0.2816, 0.4297], ["Si", 0.4801, 0.486, 0.4324], ["Si", 0.7694, 0.766, 0.4402], ["Si", 0.1213, 0.3709, 0.3956], ["Si", 0.3755, 0.1217, 0.3912], ["Si", 0.1275, 0.8806, 0.3886], ["Si", 0.3679, 0.6291, 0.3929], ["Si", 0.6206, 0.3871, 0.3863], ["Si", 0.8682, 0.1272, 0.394], ["Si", 0.6221, 0.8672, 0.3954], ["Si", 0.8764, 0.6195, 0.397], ["Si", 0.9989, 0.2474, 0.35], ["Si", 0.2512, 0.0034, 0.3466], ["Si", 0.9996, 0.7455, 0.3498], ["Si", 0.2445, 0.4993, 0.3502], ["Si", 0.5007, 0.2482, 0.3476], ["Si", 0.7458, 0.9976, 0.3505], ["Si", 0.499, 0.7471, 0.3495], ["Si", 0.7546, 0.507, 0.3476], ["Si", 0.125, 0.125, 0.3052], ["Si", 0.375, 0.375, 0.3052], ["Si", 0.125, 0.625, 0.3052], ["Si", 0.375, 0.875, 0.3052], ["Si", 0.625, 0.125, 0.3052], ["Si", 0.875, 0.375, 0.3052], ["Si", 0.625, 0.625, 0.3052], ["Si", 0.875, 0.875, 0.3052], ["Si", 0.0, 0.0, 0.2616], ["Si", 0.25, 0.25, 0.2616], ["Si", 0.0, 0.5, 0.2616], ["Si", 0.25, 0.75, 0.2616], ["Si", 0.5, 0.0, 0.2616], ["Si", 0.75, 0.25, 0.2616], ["Si", 0.5, 0.5, 0.2616], ["Si", 0.75, 0.75, 0.2616], ["Si", 0.125, 0.375, 0.218], ["Si", 0.375, 0.125, 0.218], ["Si", 0.125, 0.875, 0.218], ["Si", 0.375, 0.625, 0.218], ["Si", 0.625, 0.375, 0.218], ["Si", 0.875, 0.125, 0.218], ["Si", 0.625, 0.875, 0.218], ["Si", 0.875, 0.625, 0.218], ["Si", 0.0, 0.25, 0.1744], ["Si", 0.25, 0.0, 0.1744], ["Si", 0.0, 0.75, 0.1744], ["Si", 0.25, 0.5, 0.1744], ["Si", 0.5, 0.25, 0.1744], ["Si", 0.75, 0.0, 0.1744], ["Si", 0.5, 0.75, 0.1744], ["Si", 0.75, 0.5, 0.1744], ["Si", 0.125, 0.125, 0.1308], ["Si", 0.375, 0.375, 0.1308], ["Si", 0.125, 0.625, 0.1308], ["Si", 0.375, 0.875, 0.1308], ["Si", 0.625, 0.125, 0.1308], ["Si", 0.875, 0.375, 0.1308], ["Si", 0.625, 0.625, 0.1308], ["Si", 0.875, 0.875, 0.1308], ["Si", 0.9964, 0.0023, 0.0867], ["Si", 0.2484, 0.2528, 0.0864], ["Si", 0.9909, 0.5107, 0.0877], ["Si", 0.2512, 0.7464, 0.0872], ["Si", 0.4956, 0.0062, 0.0867], ["Si", 0.7502, 0.2505, 0.0881], ["Si", 0.4955, 0.504, 0.0865], ["Si", 0.7457, 0.7563, 0.0849], ["Si", 0.1149, 0.3809, 0.0473], ["Si", 0.3766, 0.1358, 0.041], ["Si", 0.1235, 0.8726, 0.0463], ["Si", 0.3739, 0.6257, 0.0392], ["Si", 0.6257, 0.3793, 0.0465], ["Si", 0.8685, 0.125, 0.0423], ["Si", 0.6178, 0.8839, 0.0414], ["Si", 0.8734, 0.6387, 0.0398], ["Si", 0.9753, 0.2774, 0.0031], ["Si", 0.2682, 0.9778, 0.0064], ["Si", 0.0209, 0.7466, 0.9954], ["Si", 0.2085, 0.5212, 0.0017], ["Si", 0.5228, 0.2507, 0.9987], ["Si", 0.7155, 0.0316, 0.9968], ["Si", 0.48, 0.7785, 0.9956], ["Si", 0.7655, 0.4839, 0.003], ["O", 0.9123, 0.772, 0.816], ["O", 0.5253, 0.6355, 0.6456], ["O", 0.5915, 0.151, 0.7493], ["O", 0.0114, 0.8002, 0.6331], ["Si", 0.8929, 0.7368, 0.656], ["O", 0.6594, 0.2544, 0.4693], ["Er", 0.616, 0.758, 0.6902], ["O", 0.5878, 0.3124, 0.6733], ["O", 0.9046, 0.7593, 0.7064], ["O", 0.5338, 0.7198, 0.9514], ["Er", 0.0103, 0.7085, 0.7606], ["O", 0.4142, 0.6496, 0.564], ["Si", 0.3252, 0.1984, 0.5279], ["O", 0.5393, 0.5366, 0.4755], ["O", 0.3993, 0.1801, 0.8309], ["O", 0.9933, 0.8052, 0.9485], ["O", 0.5045, 0.9311, 0.6891], ["O", 0.3622, 0.121, 0.9174], ["Si", 0.7995, 0.5193, 0.9112], ["Er", 0.2533, 0.3806, 0.6312], ["O", 0.7462, 0.1337, 0.615], ["O", 0.9466, 0.5161, 0.9194], ["O", 0.4546, 0.0957, 0.617], ["O", 0.6827, 0.3419, 0.5738], ["O", 0.1824, 0.027, 0.9664], ["O", 0.1892, 0.1147, 0.7923], ["O", 0.1236, 0.096, 0.8928], ["O", 0.8651, 0.3754, 0.9929], ["Er", 0.2836, 0.5782, 0.7107], ["O", 0.0627, 0.4407, 0.5986], ["Er", 0.9941, 0.7945, 0.5007], ["O", 0.2236, 0.7611, 0.8334], ["Er", 0.5115, 0.3408, 0.7363], ["O", 0.7793, 0.65, 0.8867], ["O", 0.871, 0.0161, 0.7965], ["Er", 0.4864, 0.2526, 0.8901], ["O", 0.335, 0.8947, 0.5985], ["O", 0.8831, 0.3661, 0.6497], ["O", 0.6836, 0.5664, 0.7876], ["O", 0.0332, 0.2394, 0.9576], ["O", 0.3988, 0.9562, 0.7664], ["Er", 0.6139, 0.1139, 0.6718], ["O", 0.4682, 0.2494, 0.5193], ["O", 0.3548, 0.6807, 0.8939], ["O", 0.9, 0.5926, 0.64], ["O", 0.2827, 0.3325, 0.7785], ["O", 0.5037, 0.6502, 0.8313], ["Si", 0.4422, 0.9898, 0.5817], ["O", 0.6756, 0.5888, 0.5748], ["Er", 0.5549, 0.4711, 0.541], ["Er", 0.3138, 0.8, 0.5365], ["Er", 0.9301, 0.167, 0.6443], ["O", 0.3731, 0.8733, 0.4556], ["O", 0.532, 0.0474, 0.4754], ["Er", 0.5964, 0.7624, 0.8804], ["O", 0.2455, 0.213, 0.4829], ["O", 0.8655, 0.3656, 0.45], ["Si", 0.3742, 0.9162, 0.7181], ["O", 0.7617, 0.7894, 0.6378], ["Er", 0.9601, 0.0318, 0.9347], ["O", 0.24, 0.4595, 0.9547], ["Er", 0.301, 0.567, 0.8299], ["Er", 0.7038, 0.7775, 0.5655], ["Si", 0.2413, 0.0412, 0.9174], ["Er", 0.8081, 0.188, 0.7565], ["Si", 0.2652, 0.2258, 0.815], ["O", 0.8833, 0.1791, 0.8905], ["O", 0.1936, 0.7369, 0.4788], ["Er", 0.9946, 0.7023, 0.8824], ["O", 0.8854, 0.8663, 0.4373], ["Si", 0.9897, 0.4714, 0.6445], ["O", 0.9365, 0.9314, 0.8714], ["Er", 0.0445, 0.4132, 0.7913], ["Si", 0.3186, 0.8117, 0.8695], ["Si", 0.8455, 0.9028, 0.8302], ["Si", 0.7619, 0.5107, 0.7478], ["Er", 0.0474, 0.3464, 0.54], ["O", 0.4899, 0.3363, 0.9573], ["O", 0.4483, 0.5443, 0.7592], ["O", 0.7234, 0.3679, 0.7473], ["O", 0.8949, 0.8554, 0.5599], ["Si", 0.7895, 0.2635, 0.8629], ["O", 0.4459, 0.886, 0.858], ["O", 0.2886, 0.586, 0.6374], ["O", 0.1554, 0.2897, 0.8453], ["O", 0.0261, 0.4938, 0.4901], ["O", 0.8125, 0.106, 0.6945], ["O", 0.7772, 0.977, 0.9546], ["Er", 0.4227, 0.5307, 0.9354], ["O", 0.3162, 0.7794, 0.7112], ["O", 0.5411, 0.9031, 0.5587], ["O", 0.2766, 0.024, 0.6987], ["O", 0.3308, 0.3641, 0.6962], ["O", 0.3708, 0.881, 0.9865], ["O", 0.7114, 0.5688, 0.7027], ["O", 0.9064, 0.535, 0.7596], ["O", 0.6174, 0.1411, 0.9822], ["O", 0.0393, 0.9824, 0.4804], ["O", 0.7696, 0.7441, 0.4917], ["O", 0.6578, 0.1995, 0.8518], ["Si", 0.4185, 0.5907, 0.6128], ["O", 0.0463, 0.0177, 0.6052], ["Er", 0.2357, 0.0431, 0.6328], ["O", 0.8989, 0.2337, 0.5609], ["Er", 0.5297, 0.0235, 0.8067], ["O", 0.6798, 0.1228, 0.5366], ["O", 0.1001, 0.4816, 0.6786], ["O", 0.2413, 0.2751, 0.5614], ["O", 0.7537, 0.3966, 0.8853], ["O", 0.3492, 0.055, 0.5419], ["Er", 0.1967, 0.212, 0.7244], ["Er", 0.0204, 0.1161, 0.8338], ["Er", 0.685, 0.4611, 0.6388], ["O", 0.12, 0.635, 0.9873], ["O", 0.7136, 0.5211, 0.9549], ["O", 0.4459, 0.4444, 0.6014], ["O", 0.2446, 0.8987, 0.9024], ["O", 0.0135, 0.2555, 0.7483], ["O", 0.378, 0.3773, 0.4432], ["O", 0.1425, 0.2108, 0.654], ["Er", 0.1015, 0.3815, 0.9077], ["O", 0.6989, 0.894, 0.8392], ["O", 0.8809, 0.2881, 0.821], ["Si", 0.5846, 0.1647, 0.5006], ["O", 0.1613, 0.5751, 0.7674], ["Si", 0.7526, 0.2117, 0.5712], ["O", 0.1211, 0.8233, 0.5564], ["Si", 0.0173, 0.8791, 0.5894], ["Si", 0.5522, 0.6361, 0.7826], ["O", 0.3921, 0.4277, 0.8779], ["O", 0.5754, 0.7604, 0.7568], ["O", 0.1017, 0.5324, 0.8553]]}, "structure_after_r2scan": {"lattice_angstrom": [[10.88, 0.0, 0.0], [0.0, 10.88, 0.0], [0.0, 0.0, 31.195]], "sites_fractional": [["Si", 0.9864, 0.9897, 0.4315], ["Si", 0.2842, 0.2636, 0.4385], ["Si", 0.9857, 0.4534, 0.4442], ["Si", 0.2623, 0.7798, 0.4354], ["Si", 0.4807, 0.9681, 0.4347], ["Si", 0.753, 0.2826, 0.4298], ["Si", 0.4816, 0.4841, 0.4353], ["Si", 0.7806, 0.763, 0.4413], ["Si", 0.1267, 0.3624, 0.3966], ["Si", 0.3805, 0.1195, 0.3934], ["Si", 0.1285, 0.8841, 0.3887], ["Si", 0.3675, 0.627, 0.3952], ["Si", 0.6192, 0.3886, 0.387], ["Si", 0.865, 0.1288, 0.3934], ["Si", 0.6273, 0.86, 0.3958], ["Si", 0.8859, 0.6147, 0.3994], ["Si", 0.9992, 0.2469, 0.3497], ["Si", 0.254, 0.0054, 0.347], ["Si", 0.0008, 0.7457, 0.3504], ["Si", 0.2455, 0.4975, 0.3509], ["Si", 0.5011, 0.2485, 0.3481], ["Si", 0.7453, 0.9956, 0.3503], ["Si", 0.4979, 0.7446, 0.3498], ["Si", 0.7568, 0.5077, 0.3486], ["Si", 0.125, 0.125, 0.3052], ["Si", 0.375, 0.375, 0.3052], ["Si", 0.125, 0.625, 0.3052], ["Si", 0.375, 0.875, 0.3052], ["Si", 0.625, 0.125, 0.3052], ["Si", 0.875, 0.375, 0.3052], ["Si", 0.625, 0.625, 0.3052], ["Si", 0.875, 0.875, 0.3052], ["Si", 0.0, 0.0, 0.2616], ["Si", 0.25, 0.25, 0.2616], ["Si", 0.0, 0.5, 0.2616], ["Si", 0.25, 0.75, 0.2616], ["Si", 0.5, 0.0, 0.2616], ["Si", 0.75, 0.25, 0.2616], ["Si", 0.5, 0.5, 0.2616], ["Si", 0.75, 0.75, 0.2616], ["Si", 0.125, 0.375, 0.218], ["Si", 0.375, 0.125, 0.218], ["Si", 0.125, 0.875, 0.218], ["Si", 0.375, 0.625, 0.218], ["Si", 0.625, 0.375, 0.218], ["Si", 0.875, 0.125, 0.218], ["Si", 0.625, 0.875, 0.218], ["Si", 0.875, 0.625, 0.218], ["Si", 0.0, 0.25, 0.1744], ["Si", 0.25, 0.0, 0.1744], ["Si", 0.0, 0.75, 0.1744], ["Si", 0.25, 0.5, 0.1744], ["Si", 0.5, 0.25, 0.1744], ["Si", 0.75, 0.0, 0.1744], ["Si", 0.5, 0.75, 0.1744], ["Si", 0.75, 0.5, 0.1744], ["Si", 0.125, 0.125, 0.1308], ["Si", 0.375, 0.375, 0.1308], ["Si", 0.125, 0.625, 0.1308], ["Si", 0.375, 0.875, 0.1308], ["Si", 0.625, 0.125, 0.1308], ["Si", 0.875, 0.375, 0.1308], ["Si", 0.625, 0.625, 0.1308], ["Si", 0.875, 0.875, 0.1308], ["Si", 0.9974, 0.0014, 0.0866], ["Si", 0.2499, 0.251, 0.0864], ["Si", 0.9935, 0.5075, 0.0871], ["Si", 0.2505, 0.7466, 0.0869], ["Si", 0.4965, 0.0045, 0.0863], ["Si", 0.7516, 0.2501, 0.0879], ["Si", 0.4965, 0.503, 0.0865], ["Si", 0.7463, 0.7549, 0.085], ["Si", 0.1179, 0.3767, 0.046], ["Si", 0.3761, 0.1335, 0.0403], ["Si", 0.122, 0.8716, 0.0452], ["Si", 0.3751, 0.625, 0.0394], ["Si", 0.6247, 0.377, 0.0462], ["Si", 0.8725, 0.1259, 0.042], ["Si", 0.619, 0.8807, 0.0411], ["Si", 0.8726, 0.6353, 0.0398], ["Si", 0.9804, 0.2748, 0.0004], ["Si", 0.2687, 0.9751, 0.0054], ["Si", 0.0197, 0.7411, 0.9954], ["Si", 0.2127, 0.5203, 0.0021], ["Si", 0.5235, 0.2476, 0.9981], ["Si", 0.7189, 0.0305, 0.9987], ["Si", 0.4809, 0.7741, 0.9951], ["Si", 0.7673, 0.4783, 0.0031], ["O", 0.9126, 0.7607, 0.8144], ["O", 0.5394, 0.6037, 0.6428], ["O", 0.6056, 0.1456, 0.747], ["O", 0.0257, 0.7766, 0.631], ["Si", 0.9098, 0.7139, 0.6556], ["O", 0.6612, 0.2548, 0.4707], ["Er", 0.617, 0.7382, 0.685], ["O", 0.6099, 0.3015, 0.6683], ["O", 0.9328, 0.7392, 0.7053], ["O", 0.5296, 0.7122, 0.9506], ["Er", 0.0205, 0.6956, 0.7619], ["O", 0.4152, 0.6477, 0.5652], ["Si", 0.3422, 0.1736, 0.5313], ["O", 0.5454, 0.5299, 0.4785], ["O", 0.4048, 0.1856, 0.8275], ["O", 0.9908, 0.7939, 0.9475], ["O", 0.5274, 0.9221, 0.6859], ["O", 0.354, 0.1211, 0.9124], ["Si", 0.7971, 0.5068, 0.9104], ["Er", 0.2692, 0.3622, 0.6331], ["O", 0.7626, 0.1165, 0.6141], ["O", 0.9454, 0.5093, 0.9171], ["O", 0.4697, 0.0846, 0.6163], ["O", 0.7033, 0.3259, 0.5737], ["O", 0.1838, 0.0224, 0.9646], ["O", 0.1966, 0.1061, 0.7937], ["O", 0.1174, 0.0659, 0.889], ["O", 0.8683, 0.3723, 0.9924], ["Er", 0.2992, 0.5655, 0.7103], ["O", 0.085, 0.4144, 0.5985], ["Er", 0.0012, 0.815, 0.501], ["O", 0.2324, 0.7578, 0.8305], ["Er", 0.5371, 0.3305, 0.7294], ["O", 0.7724, 0.6363, 0.8851], ["O", 0.8771, 0.0076, 0.7975], ["Er", 0.4839, 0.25, 0.8883], ["O", 0.3468, 0.8843, 0.5998], ["O", 0.9004, 0.3466, 0.6491], ["O", 0.6913, 0.5431, 0.7851], ["O", 0.0364, 0.243, 0.9536], ["O", 0.4204, 0.948, 0.7628], ["Er", 0.6328, 0.1021, 0.6694], ["O", 0.4823, 0.2296, 0.5231], ["O", 0.3705, 0.6754, 0.8889], ["O", 0.919, 0.5696, 0.639], ["O", 0.2609, 0.3348, 0.7807], ["O", 0.5074, 0.6396, 0.8248], ["Si", 0.4603, 0.9714, 0.5837], ["O", 0.6889, 0.5715, 0.5737], ["Er", 0.5745, 0.4492, 0.5404], ["Er", 0.3189, 0.7953, 0.5369], ["Er", 0.9443, 0.1509, 0.6444], ["O", 0.3765, 0.871, 0.4563], ["O", 0.5493, 0.0354, 0.4751], ["Er", 0.5913, 0.7498, 0.8749], ["O", 0.2552, 0.2096, 0.4889], ["O", 0.8626, 0.3663, 0.4502], ["Si", 0.3967, 0.9048, 0.7145], ["O", 0.7764, 0.7629, 0.638], ["Er", 0.9567, 0.0168, 0.9314], ["O", 0.2449, 0.4643, 0.9539], ["Er", 0.3032, 0.5655, 0.8284], ["Er", 0.7224, 0.7607, 0.5649], ["Si", 0.2398, 0.0308, 0.915], ["Er", 0.8209, 0.1764, 0.7548], ["Si", 0.2644, 0.2228, 0.8158], ["O", 0.8793, 0.158, 0.8883], ["O", 0.1914, 0.7421, 0.4798], ["Er", 0.9791, 0.6949, 0.8819], ["O", 0.8915, 0.8694, 0.4389], ["Si", 0.0099, 0.4484, 0.6436], ["O", 0.9227, 0.9064, 0.8735], ["Er", 0.0582, 0.4034, 0.7904], ["Si", 0.3256, 0.8079, 0.8668], ["Si", 0.8441, 0.8909, 0.8287], ["Si", 0.7776, 0.4979, 0.7454], ["Er", 0.0734, 0.314, 0.5406], ["O", 0.4889, 0.3306, 0.9559], ["O", 0.464, 0.5263, 0.7525], ["O", 0.7458, 0.3539, 0.7421], ["O", 0.9059, 0.8535, 0.5619], ["Si", 0.7889, 0.2493, 0.862], ["O", 0.4515, 0.8835, 0.8546], ["O", 0.3038, 0.5625, 0.6392], ["O", 0.1547, 0.2771, 0.8488], ["O", 0.0446, 0.4529, 0.492], ["O", 0.8258, 0.0937, 0.6939], ["O", 0.7813, 0.9734, 0.9571], ["Er", 0.4254, 0.5262, 0.9338], ["O", 0.3525, 0.7618, 0.7081], ["O", 0.5677, 0.8873, 0.5653], ["O", 0.2933, 0.0086, 0.696], ["O", 0.3471, 0.3366, 0.6973], ["O", 0.3729, 0.8786, 0.9867], ["O", 0.7294, 0.5573, 0.7003], ["O", 0.92, 0.5245, 0.76], ["O", 0.6193, 0.1379, 0.983], ["O", 0.0387, 0.9989, 0.48], ["O", 0.7857, 0.7426, 0.4934], ["O", 0.6545, 0.1896, 0.8511], ["Si", 0.4266, 0.5722, 0.6101], ["O", 0.0608, 0.0034, 0.6105], ["Er", 0.2522, 0.043, 0.6311], ["O", 0.9201, 0.2138, 0.5623], ["Er", 0.5362, 0.0252, 0.8058], ["O", 0.703, 0.1105, 0.5339], ["O", 0.118, 0.4578, 0.6788], ["O", 0.2581, 0.2277, 0.5701], ["O", 0.7533, 0.3803, 0.8866], ["O", 0.3727, 0.0273, 0.5396], ["Er", 0.2071, 0.1983, 0.7254], ["Er", 0.0219, 0.114, 0.8321], ["Er", 0.7125, 0.4512, 0.6363], ["O", 0.1192, 0.63, 0.9883], ["O", 0.7148, 0.5137, 0.9548], ["O", 0.4439, 0.4283, 0.5937], ["O", 0.2589, 0.8868, 0.9036], ["O", 0.0227, 0.2393, 0.7513], ["O", 0.3814, 0.3745, 0.4481], ["O", 0.1511, 0.1969, 0.6576], ["Er", 0.1085, 0.388, 0.9072], ["O", 0.696, 0.8829, 0.8355], ["O", 0.882, 0.2773, 0.8209], ["Si", 0.5991, 0.1525, 0.5009], ["O", 0.1749, 0.57, 0.7661], ["Si", 0.7726, 0.195, 0.5704], ["O", 0.1322, 0.8268, 0.5559], ["Si", 0.0298, 0.8692, 0.5911], ["Si", 0.5638, 0.6188, 0.7775], ["O", 0.392, 0.4245, 0.877], ["O", 0.5961, 0.7398, 0.7513], ["O", 0.1065, 0.529, 0.8537]]}, "definitions": "The barrier for holes is the channel's valence edge less the insulator's, and that for electrons is the insulator's conduction edge less the channel's. By our own rule, the glass's valence edge passes over one filled level for every 20 anions, which in oxides usually puts it 0.2 to 0.7 eV under the highest, and with nitrogen can put it further. Its conduction edge passes over up to as many empty levels that are spread over fewer than ten atoms.", "run_times": ["r²SCAN and HSE06 on the channel's crystal in our DFT code (8 atoms): 26 s on 16 vCPUs (Intel Xeon).", "melt, quench and vibrations of the glass with PET-MAD, 6 runs (108 atoms): 852 to 1,133 s each on 4 vCPUs (Intel Xeon).", "r²SCAN relaxation of the glass in our DFT code, 6 runs (108 atoms): 168 to 344 s each on 16 vCPUs (AMD EPYC).", "levels of the glass in our DFT code, once with HSE06 and twice with dielectric-dependent PBE0, 6 runs (108 atoms): 267 to 700 s each on 16 vCPUs (AMD EPYC, Intel Xeon).", "melt and quench of the insulator on the channel with PET-MAD, 10 runs (220 atoms): 887 to 1,510 s each on 16 vCPUs (AMD EPYC, Intel Xeon).", "r²SCAN relaxation of the stack in our DFT code, 10 runs (220 atoms): 114 to 367 s each on 16 vCPUs (AMD EPYC, Intel Xeon)."]}